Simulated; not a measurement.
{"material": "PbI₂ on Bi₂Te₂Se", "family": "stacked monolayers of unlike semiconductors", "design": {"first": "Bi2Te2Se", "second": "PbI2"}, "what": "The band offsets of one monolayer on another. The barrier for an electron is the second sheet's conduction edge less the first's, and for a hole the first's valence edge less the second's. Where a sheet's two faces are of different elements, the one named last faces the other sheet. A polar sheet's free structure may be given either way up. No sheet's stability was tested. Structures are Cartesian, in Å.", "method": "The programs are VASP 6.6.1 (our patched build r9) and our DFT code, both without spin polarisation. Each free sheet is relaxed in r²SCAN+rVV10 in VASP, within its structure type, after a rough relaxation in PBEsol. Its band edges against the vacuum are from HSE06 in VASP, plus a shift by spin–orbit coupling. Its r²SCAN edges, which are given for comparison, are also VASP's, without the coupling. For Bi₂Te₂Se, the spin–orbit shift is the difference between HSE06's bands with and without the coupling, in our DFT code. That sheet's bands are then interpolated onto a finer k-mesh, with the help of r²SCAN's bands with the coupling, also from our DFT code. For PbI₂, the spin–orbit shift is the difference between HSE06's bands with and without the coupling, in our DFT code. That sheet's bands are then interpolated onto a finer k-mesh, with the help of r²SCAN's bands with the coupling, also from our DFT code. A slightly strained common cell gives the spacing, the binding and the dipole that joining makes, which is added to the offsets. The stack is relaxed in r²SCAN+rVV10 in VASP, with no dipole correction, and then in our DFT code, with a dipole correction, to forces of 0.03 eV/Å. Its binding and dipole are from single points in r²SCAN+rVV10 in our DFT code, with a dipole correction and without spin–orbit coupling. The common cell stands for a twisted or incommensurate stack, on which the spacing and binding depend. The sheets' mixing of states and screening of each other are left out, as are excitons, and an alloy is one ordered cell. The check against measurements used only VASP, with spin–orbit shifts from r²SCAN, so the steps in our DFT code are untested against measurement.", "check_against_measurements": {"summary": "No barrier for electrons was scored against a measurement in this family. Five between dichalcogenides of Mo, W or Pt were missed by 0.07 eV on average (Baranowski 2017, Li 2021, Catanzaro 2023, Zhao 2024, Zhang 2025). The one that was found for another sheet, from MoS₂ into BN, is converted from two measurements for holes that disagree (Xing 2020, Huberich 2026), and the calculation is 1.3 eV under their mean. The barrier for holes failed its check, mostly through doubtful measurements that it missed by up to 2.8 eV, as from WSe₂ into SnS₂ (Zribi 2019). It was 0.4 to 0.5 eV too small into BN from three dichalcogenides (Ulstrup 2019, Sushko 2020, Magorrian 2022), and 0.4 too large from MoSe₂ into PbI₂ (Xiao 2020). From WS₂ into GaS it is 0.97 eV, against 0.58 for stoichiometric GaS and 0.92 for a sulphur-poor film (Lu 2021). The least change below is a guess from those misses. No binding energy was checked.", "properties": {"barrier for electrons": {"bar": "unchecked", "least_change_taken_as_resolved": "0.6 eV"}}, "failed": {"barrier for holes": "an error in a change of 1.12 eV, against a bar of 0.35 and 1.07 for predicting no change, mostly through three doubtful measurements among nine"}}, "first": {"name": "Bi2Te2Se", "formula": "Bi2Te2Se", "structure_type": "five planes, like Bi₂Te₃", "edges_against_the_facing_vacuum_eV": {"r2SCAN": {"valence": -5.644, "conduction": -4.463}, "HSE06": {"valence": -5.813, "conduction": -4.451}, "HSE06_with_spin_orbit_shift": {"valence": -5.609, "conduction": -5.103}}, "edges_in_this_cell's_zone": ["0.14 Å⁻¹ from Γ", "Γ"], "gap_eV": 0.506, "least_direct_gap_eV": 0.747, "vacuum_rise_from_far_to_facing_side_eV": 0.0, "before_relaxing": {"symbols": ["Te", "Bi", "Se", "Bi", "Te"], "cell": [[4.5, 0.0, 0.0], [-2.25, 3.897114, 0.0], [0.0, 0.0, 19.19308]], "positions": [[0.0, 0.0, 7.0], [0.0, 2.598076, 8.5], [2.25, 1.299038, 9.59654], [0.0, 0.0, 10.69308], [0.0, 2.598076, 12.19308]]}, "relaxed": {"symbols": ["Te", "Bi", "Se", "Bi", "Te"], "cell": [[4.287766, 0.0, 0.0], [-2.143883, 3.713314, 0.0], [0.0, 0.0, 21.246226]], "positions": [[0.0, 0.0, 7.0], [0.0, 2.475543, 8.760946], [2.143883, 1.237771, 10.623113], [-0.0, 0.0, 12.48528], [0.0, 2.475543, 14.246226]]}}, "second": {"name": "PbI2", "formula": "PbI2", "structure_type": "octahedra, like CdI₂", "edges_against_the_facing_vacuum_eV": {"r2SCAN": {"valence": -6.648, "conduction": -3.652}, "HSE06": {"valence": -6.923, "conduction": -3.611}, "HSE06_with_spin_orbit_shift": {"valence": -6.747, "conduction": -4.297}}, "edges_in_this_cell's_zone": ["0.29 Å⁻¹ from Γ", "Γ"], "gap_eV": 2.45, "least_direct_gap_eV": 2.702, "vacuum_rise_from_far_to_facing_side_eV": 0.0, "before_relaxing": {"symbols": ["I", "Pb", "I"], "cell": [[4.4902, 0.0, 0.0], [-2.2451, 3.888627, 0.0], [0.0, 0.0, 17.543427]], "positions": [[0.0, 2.592418, 7.0], [0.0, 0.0, 8.771713], [2.2451, 1.296209, 10.543427]]}, "relaxed": {"symbols": ["I", "Pb", "I"], "cell": [[4.564774, 0.0, 0.0], [-2.282387, 3.95321, 0.0], [0.0, 0.0, 17.767776]], "positions": [[-0.0, 2.635473, 7.0], [-0.0, 0.0, 8.883888], [2.282387, 1.317737, 10.767776]]}}, "alignment": "type I, with both carriers lowest in Bi₂Te₂Se", "barriers_from_first_into_second_eV": {"electron": 0.746, "hole": 1.197}, "stack": {"principal_strains": [[0.0115, 0.0115], [-0.0111, -0.0111]], "spacing_A": 3.656, "rigid_binding_meV_per_A2": 10.61, "rise_of_second_sheet_by_the_dipole_eV": -0.059, "before_relaxing": {"symbols": ["Te", "Bi", "Se", "Bi", "Te", "Te", "Bi", "Se", "Bi", "Te", "Te", "Bi", "Se", "Bi", "Te", "Te", "Bi", "Se", "Bi", "Te", "Te", "Bi", "Se", "Bi", "Te", "Te", "Bi", "Se", "Bi", "Te", "Te", "Bi", "Se", "Bi", "Te", "Te", "Bi", "Se", "Bi", "Te", "Te", "Bi", "Se", "Bi", "Te", "Te", "Bi", "Se", "Bi", "Te", "Te", "Bi", "Se", "Bi", "Te", "Te", "Bi", "Se", "Bi", "Te", "Te", "Bi", "Se", "Bi", "Te", "I", "Pb", "I", "I", "Pb", "I", "I", "Pb", "I", "I", "Pb", "I", "I", "Pb", "I", "I", "Pb", "I", "I", "Pb", "I", "I", "Pb", "I", "I", "Pb", "I", "I", "Pb", "I", "I", "Pb", "I", "I", "Pb", "I"], "cell": [[15.637297, 0.0, 0.0], [-7.818648, 13.542296, 0.0], [0.0, 0.0, 28.641002]], "positions": [[-3.608607, 12.500581, 7.0], [-1.804303, 10.764389, 8.760946], [-4.210042, 10.069913, 10.623113], [-3.608607, 12.500581, 12.48528], [-1.804303, 10.764389, 14.246226], [0.601435, 11.458866, 7.0], [2.405738, 9.722674, 8.760946], [-0.0, 9.028198, 10.623113], [0.601435, 11.458866, 12.48528], [2.405738, 9.722674, 14.246226], [4.811476, 10.417151, 7.0], [6.61578, 8.680959, 8.760946], [4.210041, 7.986483, 10.623113], [4.811476, 10.417151, 12.48528], [6.61578, 8.680959, 14.246226], [9.021517, 9.375436, 7.0], [10.825821, 7.639244, 8.760946], [8.420083, 6.944767, 10.623113], [9.021517, 9.375436, 12.48528], [10.825821, 7.639244, 14.246226], [-2.405738, 8.333721, 7.0], [-0.601434, 6.597529, 8.760946], [-3.007173, 5.903052, 10.623113], [-2.405738, 8.333721, 12.48528], [-0.601434, 6.597529, 14.246226], [1.804304, 7.292006, 7.0], [3.608607, 5.555814, 8.760946], [1.202869, 4.861337, 10.623113], [1.804304, 7.292006, 12.48528], [3.608607, 5.555814, 14.246226], [6.014345, 6.25029, 7.0], [7.818649, 4.514098, 8.760946], [5.41291, 3.819622, 10.623113], [6.014345, 6.25029, 12.48528], [7.818649, 4.514098, 14.246226], [10.224386, 5.208575, 7.0], [12.02869, 3.472383, 8.760946], [9.622952, 2.777907, 10.623113], [10.224386, 5.208575, 12.48528], [12.02869, 3.472383, 14.246226], [-1.202869, 4.16686, 7.0], [0.601435, 2.430668, 8.760946], [13.832993, 1.736192, 10.623113], [-1.202869, 4.16686, 12.48528], [0.601435, 2.430668, 14.246226], [3.007172, 3.125145, 7.0], [4.811476, 1.388953, 8.760946], [2.405738, 0.694477, 10.623113], [3.007172, 3.125145, 12.48528], [4.811476, 1.388953, 14.246226], [7.217214, 2.08343, 7.0], [9.021518, 0.347238, 8.760946], [-1.202869, 13.195058, 10.623113], [7.217214, 2.08343, 12.48528], [9.021518, 0.347238, 14.246226], [11.427255, 1.041715, 7.0], [5.412911, 12.847819, 8.760946], [3.007172, 12.153343, 10.623113], [11.427255, 1.041715, 12.48528], [5.412911, 12.847819, 14.246226], [0.0, 0.0, 7.0], [-6.014345, 11.806104, 8.760946], [7.217214, 11.111628, 10.623113], [0.0, 0.0, 12.48528], [-6.014345, 11.806104, 14.246226], [10.734865, 0.17, 21.641002], [12.037973, 2.427049, 19.757114], [9.431756, 2.427049, 17.873226], [6.825541, 6.941148, 21.641002], [8.128648, 9.198197, 19.757114], [5.522432, 9.198197, 17.873226], [6.82554, 2.42705, 21.641002], [8.128648, 4.684099, 19.757114], [5.522432, 4.684098, 17.873226], [-0.993108, 11.455247, 21.641002], [8.128648, 0.17, 19.757114], [5.522432, 0.17, 17.873226], [2.916216, 9.198198, 21.641002], [4.219324, 11.455247, 19.757114], [1.613108, 11.455246, 17.873226], [2.916216, 4.684099, 21.641002], [4.219324, 6.941148, 19.757114], [1.613108, 6.941148, 17.873226], [2.916216, 0.17, 21.641002], [4.219324, 2.427049, 19.757114], [1.613108, 2.427049, 17.873226], [-0.993108, 6.941148, 21.641002], [0.31, 9.198197, 19.757114], [-2.296216, 9.198197, 17.873226], [-0.993108, 2.42705, 21.641002], [0.31, 4.684099, 19.757114], [-2.296216, 4.684098, 17.873226], [6.825541, 11.455247, 21.641002], [0.31, 0.17, 19.757114], [13.34108, 0.17, 17.873226], [-4.902432, 9.198198, 21.641002], [-3.599324, 11.455247, 19.757114], [-6.20554, 11.455246, 17.873226], [10.734865, 4.684099, 21.641002], [-3.599324, 6.941148, 19.757114], [9.431756, 6.941148, 17.873226]]}, "relaxed": {"symbols": ["Te", "Bi", "Se", "Bi", "Te", "Te", "Bi", "Se", "Bi", "Te", "Te", "Bi", "Se", "Bi", "Te", "Te", "Bi", "Se", "Bi", "Te", "Te", "Bi", "Se", "Bi", "Te", "Te", "Bi", "Se", "Bi", "Te", "Te", "Bi", "Se", "Bi", "Te", "Te", "Bi", "Se", "Bi", "Te", "Te", "Bi", "Se", "Bi", "Te", "Te", "Bi", "Se", "Bi", "Te", "Te", "Bi", "Se", "Bi", "Te", "Te", "Bi", "Se", "Bi", "Te", "Te", "Bi", "Se", "Bi", "Te", "I", "Pb", "I", "I", "Pb", "I", "I", "Pb", "I", "I", "Pb", "I", "I", "Pb", "I", "I", "Pb", "I", "I", "Pb", "I", "I", "Pb", "I", "I", "Pb", "I", "I", "Pb", "I", "I", "Pb", "I", "I", "Pb", "I"], "cell": [[15.637297, 0.0, 0.0], [-7.818648, 13.542296, 0.0], [0.0, 0.0, 28.767356]], "positions": [[-3.585924, 12.56929, 7.063391], [-1.784504, 10.832934, 8.803562], [-4.179838, 10.152474, 10.62983], [-3.585435, 12.586977, 12.460739], [-1.788064, 10.857144, 14.217576], [0.625514, 11.526978, 7.066914], [2.41638, 9.783473, 8.805131], [0.02016, 9.095516, 10.635846], [0.621694, 11.522796, 12.486336], [2.436114, 9.769361, 14.216696], [4.822666, 10.478469, 7.063368], [6.625505, 8.742598, 8.795619], [4.219474, 8.025479, 10.637311], [4.829612, 10.464042, 12.453595], [6.662657, 8.747789, 14.191304], [9.028634, 9.444358, 7.06264], [10.839675, 7.710519, 8.800509], [8.430904, 7.005615, 10.642133], [9.050283, 9.444846, 12.450957], [10.854181, 7.725639, 14.217385], [-2.394584, 8.409071, 7.066986], [-0.592544, 6.668679, 8.807677], [-3.011196, 5.989243, 10.639444], [-2.388499, 8.412017, 12.486276], [-0.604894, 6.663911, 14.230009], [1.812735, 7.352091, 7.068159], [3.615999, 5.620113, 8.804983], [1.196568, 4.929814, 10.633503], [1.812178, 7.349231, 12.491468], [3.617378, 5.622104, 14.227329], [6.019155, 6.308591, 7.066308], [7.829174, 4.581642, 8.803925], [5.426502, 3.880902, 10.647825], [6.033502, 6.306196, 12.487912], [7.838488, 4.583836, 14.246589], [10.228326, 5.285131, 7.065941], [12.035699, 3.546514, 8.799643], [9.626953, 2.854036, 10.650137], [10.231675, 5.278073, 12.492855], [12.02408, 3.516054, 14.214867], [-1.19939, 4.242004, 7.065354], [0.60924, 2.503262, 8.793266], [13.824727, 1.813621, 10.629021], [-1.214366, 4.240291, 12.472048], [0.579923, 2.497617, 14.182821], [3.018806, 3.185668, 7.064676], [4.828022, 1.458105, 8.798675], [2.422784, 0.773398, 10.62734], [3.010376, 3.201145, 12.47111], [4.801011, 1.479209, 14.215698], [7.236352, 2.150368, 7.06617], [9.036293, 0.413836, 8.801947], [-1.167985, 13.27304, 10.642865], [7.231267, 2.155401, 12.499288], [9.031681, 0.398025, 14.22995], [11.441124, 1.117571, 7.063236], [5.422108, 12.913803, 8.788212], [3.023526, 12.209318, 10.631966], [11.426238, 1.100051, 12.467173], [5.427805, 12.888599, 14.170691], [0.012045, 0.069726, 7.059354], [-5.997334, 11.875694, 8.787456], [7.232422, 11.169877, 10.623005], [0.004764, 0.070984, 12.431941], [-5.998536, 11.89611, 14.16547], [10.704943, 0.099387, 21.706783], [12.019857, 2.357143, 19.809288], [9.450349, 2.348378, 17.836123], [6.737591, 6.763073, 21.699293], [8.062252, 9.056703, 19.854253], [5.463322, 9.126462, 17.905475], [6.847039, 2.290626, 21.701507], [8.089397, 4.558192, 19.758886], [5.495978, 4.506988, 17.820936], [-0.950407, 11.303564, 21.620809], [8.1349, 0.068636, 19.745436], [5.519532, -0.010057, 17.860515], [2.838328, 9.037666, 21.615514], [4.179598, 11.359978, 19.821019], [1.629561, 11.400343, 17.811908], [2.905202, 4.546504, 21.657246], [4.184061, 6.793078, 19.721288], [1.61322, 6.797967, 17.762361], [2.979987, 0.016583, 21.744098], [4.241279, 2.271799, 19.79589], [1.637139, 2.218289, 17.934903], [-1.014368, 6.853095, 21.579336], [0.289005, 9.078824, 19.634548], [-2.374627, 9.056476, 17.788056], [-1.010734, 2.395837, 21.724056], [0.311218, 4.567332, 19.73102], [-2.289096, 4.571406, 17.835997], [6.756415, 11.312252, 21.769939], [0.304322, 0.051135, 19.931506], [13.378692, 0.098225, 17.984137], [-4.919341, 9.040554, 21.690541], [-3.605948, 11.303792, 19.790452], [-6.284442, 11.322985, 17.993748], [10.682765, 4.614363, 21.686352], [-3.649716, 6.821067, 19.716295], [9.31992, 6.840799, 17.853314]]}}, "run_times": ["HSE06 bands of a free sheet in our DFT code, on 12×12 k-points, 2 runs (3 to 5 atoms): 20 to 80 s each on 16 vCPUs (Intel Xeon).", "HSE06 bands of a free sheet with spin–orbit coupling in our DFT code, on 12×12 k-points, 2 runs (3 to 5 atoms): 552 to 940 s each on 16 vCPUs (Intel Xeon).", "r²SCAN bands of a free sheet with spin–orbit coupling in our DFT code, on 24×24 k-points, 2 runs (3 to 5 atoms): 36 to 44 s each on 16 vCPUs (AMD EPYC, Intel Xeon).", "relaxation in r²SCAN+rVV10, in our DFT code (101 atoms): 189 s on 16 vCPUs (AMD EPYC).", "single point in r²SCAN+rVV10, in our DFT code, 3 runs (36 to 101 atoms): 23 to 89 s each on 16 vCPUs (AMD EPYC)."]}